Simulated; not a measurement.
{"formula": "CaScRh4", "space_group": "F-43m", "property": "optical response and colour of a metal", "method": {"name": "r²SCAN", "program": "dft", "known_error": "In our tests on 21 metals, its reflectance near 633 nm missed the measured one by 4 percentage points in the median, but by 19 to 28 in copper, TiN and AuAl₂, and in an earlier test by 38 in VN."}, "notes": ["The spectrum is that of independent particles, without local fields or spin–orbit coupling. The free electrons' damping isn't calculated, but taken as 0.1 eV. The transitions between bands are smeared by 0.1 eV, and their lifetimes, which would smooth peaks and dips, are left out.", "A reflectance is a flat surface's at normal incidence, and the colour is that of its mirror reflection in daylight. They and ε are means over polarisations. The film is free-standing and has that mean ε, and the sunlight is AM1.5G. The sphere is far smaller than the wavelength, and a value for a range is a mean over photon energy. The dip is the lowest clear local minimum from 390 to 750 nm, and its place is only rough.", "The lowest plasmon is taken as the first energy at which ε₁ rises through zero with an ε₂ under 2, or under 5 if that zero is sharp. The strongest peak of energy loss can lie far higher. Over 8 eV ε₁ often grazes zero, so the plasmon can be many eV wide, and another zero could have counted. Its energy hasn't been tested against measurement."], "structure": {"cell": {"a": 7.392}, "sites": [["Ca", "4a", 0, 0, 0], ["Sc", "4c", 0.25, 0.25, 0.25], ["Rh", "16e", 0.6248, 0.6248, 0.6248]], "relaxed_in": "r²SCAN", "starting_structure": "a calculated one from the Alexandria database"}, "values": {"unscreened_plasma_energy_of_free_electrons_eV": 4.66, "lowest_plasmon_eV": 9.91, "interband_onset_eV": null, "reflectance_percent": {"450 nm": 69, "550 nm": 66, "633 nm": 71, "650 nm": 71}, "permittivity_at_633_nm": {"ε1": -16, "ε2": 26}, "dip_in_reflectance": {"wavelength_nm": 520, "reflectance_percent": 64}, "interband_ε2": {"0.5 eV": 50, "0.75 eV": 59, "1 eV": 60, "1.25 eV": 52, "1.5 eV": 56, "2 eV": 24, "3 eV": 11, "5 eV": 6.2}, "plasmonic_quality_−ε1/ε2_at_633_nm": 0.61, "colour_CIELAB": {"L*": 85, "a*": 4, "b*": -2, "C*": 4}, "sunlight_absorbed_by_an_opaque_piece_percent": 31, "daylight_through_a_10_nm_film_percent": 17, "absorption_of_a_small_sphere_in_water_um2_per_um3": {"400 to 700 nm": 12, "700 to 1350 nm": 2.6}, "mean_interband_ε2_from_800_to_2500_nm": 55}, "ground_state": {"method": "r²SCAN", "program": "dft", "energy_above_hull_meV_per_atom": 40, "magnetic_order": "none"}, "notes_on_the_results": {"notes": ["The mean ε₁ first rises through zero at 0.84 eV, but with an ε₂ of 55 that is too damped to count as a plasmon. The lowest zero that is sharp, or has little loss, is the plasmon at 9.91 eV.", "The mean ε₂ of the transitions between bands is already over 1 at 0.3 eV, the lowest energy that is looked at, so no onset is given. A clear window, in which it stays under 1 just above the plasmon, is looked for only where the plasmon lies under 5 eV.", "The absorption of a small sphere of it in water has no strong, clear peak between 0.5 and 5 eV, but rises to 84 μm² per μm³ by 5 eV. The sphere's plasmon needs ε₁ near −3.5 and a small ε₂."]}, "run_times": {"this_property": ["r²SCAN single point with independent-particle optics (6 atoms, 9×9×9 k-mesh, 107 bands, k·p interpolation between the k-points): 41 s on 4 vCPUs (AMD EPYC)."]}}